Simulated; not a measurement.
{"material": "P4/mmm BaNb₇O₉(001) on P6/mmm YGa₂(10-11)", "family": "joints between two conductors", "design": {"substrate": "YGa2", "film": "BaNb7O9", "fit": 1}, "method": "One abrupt interface between two stoichiometric slabs in vacuum, at 0 K, with the film strained to the substrate. Indices are on the axes of each space group's standard setting. Each crystal was relaxed beforehand in r²SCAN+rVV10 in VASP. The learned potential PET-MAD ranked its faces and endings, and with D3 chose the arrangement, and but for magnetic metals and some other magnets set the film's thinning and inner displacements and each slab's far face, which DFT holds as they are. r²SCAN+rVV10 in our DFT code (PAW, 480 eV, dipole correction) relaxed up to 6 Å on each side of the interface, and the same atoms of each slab alone, for up to three pairs of endings. The values are those of the pair with the highest work of separation less the cost of its two cuts, which is the potential's less what the bare slabs gain in DFT.", "check_against_measurements": {"summary": "The works were compared with published values for 30 pairs. The 6 pairs of solid elements, whose values rest on estimated surface energies, were 0.27 J/m² off (root mean square), but the 24 of a metal on a carbide, nitride or boride, mostly measured as liquid drops and then raised by 28% (the median by which the solid metals' calculated surface energies exceed their liquids' measured surface tensions), were 1.3 J/m² too high on average, and their differences hardly beat predicting none (1.15 against 1.26 J/m²). The work functions of 41 faces, nearly all of elements, were 0.31 eV off, and 0.11 eV too low on average. Works between other compounds, and the distance, are unchecked. About a fifth of the library was added after this comparison: most of its magnets, ordered alloys and semimetals, every crystal of over 24 atoms, and those with Pr, Nd or a noble gas.", "properties": {"work of separation": {"bar": "missed, with an error in a change of 1.18 J/m², against a bar of 0.45 and 1.44 for predicting no change", "least_change_taken_as_resolved": "1.45 J/m²"}, "contact potential": {"bar": "missed, with an error in a change of 0.41 eV, against a bar of 0.30 and 0.82 for predicting no change", "least_change_taken_as_resolved": "0.45 eV"}}}, "warnings": ["Nothing tests how far the two crystals would react in time, or whether this interface could be grown. Other faces, endings or oxygen contents can give very different values."], "caution": "Some of these results are doubtful; see the notes after them.", "substrate": {"formula": "YGa2", "space_group": "P6/mmm", "lattice_lengths_A": [4.164, 4.164, 4.111], "face": "(10-11)", "cells_in_the_ending": 1, "outer_planes_before_relaxing": "Ga, Y at 0.5 Å, Ga at 0.9 Å, Ga at 2.7 Å", "on_the_relaxed_bare_face": "each element's outermost atom lies at a depth of 0.0 Å for Ga and 0.4 Å for Y", "bare_work_function_eV": 4.16}, "film": {"formula": "BaNb7O9", "space_group": "P4/mmm", "lattice_lengths_A": [4.191, 4.191, 12.408], "face": "(001)", "cells_in_the_ending": 1, "outer_planes_before_relaxing": "NbO₂, Nb₂O at 2.1 Å", "on_the_relaxed_bare_face": "each element's outermost atom lies at a depth of 0.0 Å for O, 0.1 Å for Nb and 10.1 Å for Ba", "note": "The lattice lengths are the unstrained crystal's, and the bare levels the strained film's.", "bare_work_function_eV": 3.14}, "fit": "5 cells of BaNb₇O₉(001) on 4 of YGa₂(10-11), with [100] along [1-210], in 91.1 Å² and 145 atoms; the film is strained by +4.4% and −0.7% in the plane and −0.9% along its normal", "values": {"work_of_separation_J_per_m2": 1.4, "shortest_distance_across_A": 2.15, "contact_potential_eV": -1.02}, "standard_errors": {}, "definitions": {"work_of_separation_J_per_m2": "The energy to part the interface into two relaxed slabs, with the film still strained.", "shortest_distance_across_A": "The shortest distance between an atom of the substrate and one of the film.", "contact_potential_eV": "The film's work function less the substrate's, on the bare faces that join."}, "search": ["the learned potential PET-MAD, with D3's dispersion, relaxed 32 placings of 2 pairs of endings, and has a work of separation of 1.49 J/m² for this one", "YGa₂ ends, before relaxing and in one cell of its face, in Ga, Y at 0.5 Å, Ga at 0.9 Å, Ga at 2.7 Å", "BaNb₇O₉ ends, before relaxing and in one cell of its face, in NbO₂, Nb₂O at 2.1 Å"], "other_endings": ["in the same DFT with BaNb₇O₉ ending in BaO, NbO₂ at 2.0 Å, which ranks 0.59 J/m² behind: contact potential −2.81 eV and work of separation 0.81 J/m², with a bare work function of 1.34 eV for BaNb₇O₉ and O–Y nearest across (its joined cell's furthest atom, of Y, moved 0.98 Å)"], "bonding": "shortest distance across 2.15 Å (O–Ga, the film's atom first); contacts within 1.17 times their covalent radii and 0.7 Å of both atoms' shortest: O–Ga 1.1 per nm² at 2.15 Å, O–Y 7.7 per nm² at 2.29–2.45 Å, Nb–Ga 4.4 per nm² at 2.78–3.10 Å, Nb–Y 1.1 per nm² at 3.09 Å", "structure": {"cell_A": [[4.164, 0.0, 0.0], [0.0, 21.873, 0.0], [0.0, 0.0, 38.4]], "symbols": "Ga Y Ga Ga Y Ga Ga Y Ga Ga Y Ga Ga Y Ga Ga Y Ga Ga Y Ga Ga Y Ga Ga Y Ga Ga Y Ga Ga Y Ga Ga Y Ga Ga Y Ga Ga Y Ga Ga Y Ga Ga Y Ga Ga Y Ga Ga Y Ga Ga Y Ga Ga Y Ga Ba O O O Nb Nb Nb O Nb O O O Nb Nb Nb O O Ba O O O Nb Nb Nb O Nb O O O Nb Nb Nb O O Ba O O O Nb Nb Nb O Nb O O O Nb Nb Nb O O Ba O O O Nb Nb Nb O Nb O O O Nb Nb Nb O O Ba O O O Nb Nb Nb O Nb O O O Nb Nb Nb O O", "substrate_atoms": 60, "positions_from_the_learned_potential_A": [[2.07, 14.28, 7.19], [4.15, 12.26, 7.59], [4.15, 15.42, 7.84], [2.08, 11.53, 9.77], [2.08, 14.74, 10.28], [4.16, 12.38, 10.7], [4.16, 13.99, 12.49], [2.08, 11.65, 12.94], [2.08, 14.78, 13.39], [2.08, 16.46, 15.12], [0.0, 13.95, 15.39], [2.08, 11.66, 16.23], [2.09, 13.87, 17.46], [0.0, 11.88, 18.52], [0.01, 14.95, 18.21], [4.15, 19.75, 7.19], [2.07, 17.73, 7.59], [2.07, 20.88, 7.84], [4.16, 17.0, 9.77], [4.16, 20.21, 10.28], [2.08, 17.85, 10.7], [2.08, 19.45, 12.49], [-0.0, 17.12, 12.94], [0.0, 20.25, 13.39], [0.0, 21.87, 15.22], [2.09, 19.39, 15.64], [0.0, 16.86, 16.4], [0.01, 18.72, 17.97], [2.09, 16.73, 19.74], [2.1, 19.88, 18.55], [2.07, 3.34, 7.19], [4.15, 1.32, 7.59], [4.15, 4.48, 7.84], [2.08, 0.6, 9.77], [2.08, 3.81, 10.28], [4.16, 1.44, 10.7], [4.16, 3.05, 12.49], [2.08, 0.71, 12.94], [2.08, 3.84, 13.39], [2.08, 5.4, 15.28], [0.0, 3.11, 15.65], [2.09, 0.88, 16.18], [2.09, 2.48, 18.11], [0.01, 21.81, 18.41], [0.01, 3.7, 18.79], [4.15, 8.81, 7.19], [2.07, 6.79, 7.59], [2.07, 9.95, 7.84], [4.16, 6.06, 9.77], [4.16, 9.28, 10.28], [2.08, 6.91, 10.7], [2.08, 8.52, 12.49], [-0.0, 6.18, 12.94], [0.0, 9.31, 13.39], [0.0, 10.94, 15.18], [2.08, 8.54, 15.56], [0.0, 6.48, 16.05], [0.0, 8.06, 18.18], [2.09, 5.78, 18.36], [2.08, 9.63, 18.46], [2.1, 8.02, 31.07], [0.01, 5.82, 31.21], [2.1, 5.83, 29.3], [0.02, 8.01, 29.31], [0.02, 5.83, 29.19], [2.1, 5.83, 27.21], [0.02, 8.01, 27.21], [2.1, 8.01, 27.15], [0.02, 5.83, 25.13], [2.1, 5.82, 25.07], [0.01, 8.02, 25.14], [2.1, 7.99, 23.13], [2.1, 5.83, 22.93], [0.02, 7.98, 23.04], [0.02, 5.87, 20.92], [2.1, 5.85, 20.78], [0.01, 7.94, 21.02], [2.1, 3.64, 31.07], [0.01, 1.45, 31.21], [2.1, 1.46, 29.3], [0.02, 3.64, 29.31], [0.02, 1.45, 29.19], [2.1, 1.45, 27.21], [0.02, 3.63, 27.21], [2.1, 3.64, 27.15], [0.02, 1.46, 25.15], [2.1, 1.45, 25.12], [0.01, 3.65, 25.11], [2.1, 3.67, 23.1], [2.1, 1.5, 23.01], [0.02, 3.66, 23.0], [0.02, 1.6, 21.06], [2.1, 1.54, 20.99], [0.02, 3.66, 20.93], [2.1, 21.14, 31.07], [0.01, 18.95, 31.21], [2.1, 18.95, 29.3], [0.02, 21.14, 29.31], [0.02, 18.95, 29.19], [2.1, 18.95, 27.21], [0.02, 21.13, 27.21], [2.1, 21.14, 27.15], [0.02, 18.98, 25.09], [2.1, 18.93, 25.07], [0.01, 21.15, 25.08], [2.1, 21.19, 23.07], [2.1, 19.01, 22.94], [0.02, 21.13, 22.93], [0.01, 19.19, 20.87], [2.09, 18.72, 20.89], [0.02, 21.31, 20.82], [2.1, 16.77, 31.07], [0.01, 14.57, 31.21], [2.1, 14.58, 29.3], [0.02, 16.76, 29.31], [0.02, 14.58, 29.19], [2.1, 14.57, 27.21], [0.02, 16.76, 27.21], [2.1, 16.76, 27.15], [0.02, 14.56, 25.08], [2.1, 14.54, 25.08], [0.01, 16.76, 25.09], [2.09, 16.76, 22.97], [2.1, 14.54, 22.95], [0.01, 16.66, 22.98], [0.01, 14.5, 20.95], [2.09, 14.68, 20.86], [0.01, 16.78, 20.87], [2.1, 12.39, 31.07], [0.01, 10.2, 31.21], [2.1, 10.21, 29.3], [0.02, 12.39, 29.31], [0.02, 10.2, 29.19], [2.1, 10.2, 27.21], [0.02, 12.38, 27.21], [2.1, 12.39, 27.15], [0.02, 10.23, 25.13], [2.1, 10.22, 25.11], [0.02, 12.39, 25.06], [2.1, 12.35, 23.01], [2.1, 10.17, 22.99], [0.02, 12.28, 22.88], [0.02, 9.98, 21.0], [2.1, 9.98, 20.98], [0.01, 12.27, 20.76]], "relaxed_positions_A": [[2.07, 14.28, 7.19], [4.15, 12.26, 7.59], [4.15, 15.42, 7.84], [2.08, 11.53, 9.77], [2.08, 14.74, 10.28], [4.16, 12.38, 10.7], [4.16, 13.99, 12.49], [2.08, 11.65, 12.94], [2.08, 14.78, 13.39], [2.08, 16.44, 15.14], [0.0, 13.94, 15.39], [2.08, 11.66, 16.25], [2.08, 13.8, 17.53], [0.0, 11.83, 18.56], [0.0, 14.93, 18.2], [4.15, 19.75, 7.19], [2.07, 17.73, 7.59], [2.07, 20.88, 7.84], [4.16, 17.0, 9.77], [4.16, 20.21, 10.28], [2.08, 17.85, 10.7], [2.08, 19.45, 12.49], [0.0, 17.12, 12.94], [0.0, 20.25, 13.39], [0.0, 21.83, 15.27], [2.08, 19.37, 15.69], [0.0, 16.87, 16.39], [0.01, 18.7, 18.0], [2.09, 16.74, 19.65], [2.09, 19.86, 18.62], [2.07, 3.34, 7.19], [4.15, 1.32, 7.59], [4.15, 4.48, 7.84], [2.08, 0.6, 9.77], [2.08, 3.81, 10.28], [4.16, 1.44, 10.7], [4.16, 3.05, 12.49], [2.08, 0.71, 12.94], [2.08, 3.84, 13.39], [2.08, 5.43, 15.26], [0.0, 3.1, 15.64], [2.08, 0.86, 16.21], [2.08, 2.46, 18.14], [0.0, 21.78, 18.47], [0.0, 3.61, 18.83], [4.15, 8.81, 7.19], [2.07, 6.79, 7.59], [2.07, 9.95, 7.84], [4.16, 6.06, 9.77], [4.16, 9.28, 10.28], [2.08, 6.91, 10.7], [2.08, 8.52, 12.49], [0.0, 6.18, 12.94], [0.0, 9.31, 13.39], [0.0, 10.94, 15.2], [2.08, 8.52, 15.57], [0.0, 6.41, 16.1], [-0.0, 7.99, 18.25], [2.08, 5.74, 18.4], [2.08, 9.54, 18.52], [2.1, 8.01, 31.07], [0.01, 5.82, 31.2], [2.09, 5.83, 29.3], [0.01, 8.01, 29.3], [0.01, 5.82, 29.18], [2.1, 5.82, 27.2], [0.01, 8.0, 27.21], [2.09, 8.01, 27.14], [0.01, 5.82, 25.12], [2.09, 5.82, 25.07], [0.01, 8.01, 25.14], [2.1, 7.99, 23.1], [2.09, 5.84, 22.93], [0.01, 7.99, 23.06], [0.01, 5.89, 20.94], [2.09, 5.84, 20.82], [0.01, 7.97, 21.05], [2.1, 3.64, 31.07], [0.01, 1.44, 31.2], [2.09, 1.45, 29.3], [0.01, 3.64, 29.3], [0.01, 1.45, 29.18], [2.1, 1.45, 27.2], [0.01, 3.63, 27.21], [2.09, 3.63, 27.14], [0.01, 1.45, 25.1], [2.09, 1.45, 25.12], [0.01, 3.65, 25.11], [2.09, 3.68, 23.07], [2.09, 1.48, 23.01], [0.01, 3.66, 23.02], [0.02, 1.6, 21.06], [2.1, 1.51, 21.02], [0.01, 3.66, 20.98], [2.1, 21.14, 31.07], [0.01, 18.94, 31.2], [2.09, 18.95, 29.3], [0.01, 21.13, 29.3], [0.01, 18.95, 29.18], [2.1, 18.94, 27.2], [0.01, 21.13, 27.21], [2.09, 21.13, 27.14], [0.01, 18.97, 25.06], [2.09, 18.91, 25.08], [0.01, 21.15, 25.07], [2.09, 21.17, 23.03], [2.09, 18.99, 22.96], [0.01, 21.14, 22.94], [0.01, 19.21, 20.81], [2.09, 18.64, 20.96], [0.01, 21.31, 20.85], [2.1, 16.76, 31.07], [0.01, 14.57, 31.2], [2.09, 14.58, 29.3], [0.01, 16.76, 29.3], [0.01, 14.57, 29.18], [2.1, 14.57, 27.2], [0.01, 16.75, 27.21], [2.09, 16.76, 27.14], [0.01, 14.57, 25.07], [2.09, 14.56, 25.08], [0.01, 16.76, 25.09], [2.09, 16.75, 23.01], [2.09, 14.56, 22.96], [0.01, 16.7, 22.99], [0.01, 14.5, 20.94], [2.09, 14.76, 20.9], [0.01, 16.73, 20.93], [2.1, 12.39, 31.07], [0.01, 10.19, 31.2], [2.09, 10.2, 29.3], [0.01, 12.38, 29.3], [0.01, 10.2, 29.18], [2.1, 10.2, 27.2], [0.01, 12.38, 27.21], [2.09, 12.38, 27.14], [0.01, 10.22, 25.09], [2.1, 10.19, 25.12], [0.01, 12.39, 25.06], [2.1, 12.37, 23.0], [2.1, 10.18, 23.01], [0.01, 12.35, 22.91], [0.02, 10.01, 21.02], [2.1, 10.06, 21.02], [0.01, 12.3, 20.8]], "largest_force_eV_per_A": 0.05}, "notes_on_the_results": {"warnings": ["The joined cell has rearranged, moving an atom of Y in YGa₂ by 1.3 Å, and another search could end elsewhere."]}, "run_times": ["structure search with the learned potential PET-MAD and D3 (145 atoms): 228 s on 16 vCPUs (AMD EPYC).", "r²SCAN+rVV10 relaxation of a slab in our DFT code, 5 runs (60 to 145 atoms): 111 to 613 s each on 16 vCPUs (AMD EPYC).", "r²SCAN+rVV10 single point of a slab in our DFT code, 5 runs (60 to 145 atoms): 65 to 582 s each on 16 vCPUs (AMD EPYC, Intel Xeon)."]}